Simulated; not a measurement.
{"formula": "Ca2AlNbO6", "space_group": "P2_1/c", "property": "the electronic and static permittivities, Born charges and optical vibrations at Γ", "method": {"name": "the dielectric response, starting from the crystal as relaxed in HSE06", "program": "our DFT code", "run_in": "HSE06", "by_quantity": ["birefringence: HSE06, of the electrons alone, at long wavelengths; in size", "refractive index: HSE06, of the electrons alone, at long wavelengths"], "in_general": "Perturbation theory gives the electronic permittivity and, except in most magnets, the Born charges. Where it can't take the ground state's functional, another stands in. Harmonic vibrations give the ions' part. Against measurements, r²SCAN's electronic permittivity was typically 5% off (HSE06's 2%), at worst 31% high or 66% low, and the top frequency 3%. Across 120 crystals, r²SCAN's static permittivity was typically 4% off below 20, and 21% above. Our DFT code gives the electrons' response and force constants. A repeat uses VASP. Our own scripts take slopes where runs give only forces or Berry phases, impose symmetry and sum rules, find the modes, and apply Gonze and Lee's formulas.", "caveats": ["Our DFT code calculated the response to a field and the vibrations at Γ by perturbation theory in HSE06, for the relaxed crystal. The force constants come from a coarser k-mesh than usual, and are corrected by the change that r²SCAN shows between the two. The field's k-mesh was a little too coarse. So the response is corrected by two thirds of the change that r²SCAN shows from that mesh to a converged one, since HSE06's electronic permittivity changed by about that share in our tests."]}, "values": {"electronic_permittivity": 3.99, "static_permittivity": 24.5, "refractive_index": 1.998, "birefringence": 0.013, "lowest_optical_vibration_at_Γ_in_cm⁻¹": 124, "highest_vibration_at_Γ_without_the_longitudinal_shift_in_cm⁻¹": 847, "highest_vibration_at_Γ_with_the_longitudinal_shift_in_cm⁻¹": 847}, "structure": {"cell": {"a": 5.353, "b": 5.417, "c": 9.287, "beta": 125.09}, "sites": [["Ca", "4e", 0.2418, 0.0352, 0.7491], ["Al", "2a", 0, 0, 0], ["Nb", "2d", 0.5, 0, 0.5], ["O", "4e", 0.1727, 0.2173, 0.4636], ["O", "4e", 0.2458, 0.7103, 0.463], ["O", "4e", 0.3161, 0.016, 0.2458]], "relaxed_in": "HSE06", "starting_structure": "a calculated one from the Open Quantum Materials Database"}, "notes_on_the_results": {"notes": ["Our DFT code calculated the response to a field and the vibrations at Γ by perturbation theory in HSE06, for the relaxed crystal. The force constants come from a coarser k-mesh than usual, and are corrected by the change that r²SCAN shows between the two. The field's k-mesh was a little too coarse. So the response is corrected by two thirds of the change that r²SCAN shows from that mesh to a converged one, since HSE06's electronic permittivity changed by about that share in our tests. Uncorrected, its mean is 3.95.", "Electronic permittivity ε∞, with the ions held: 3.99 along b, and from 3.97 to 4.02 in the plane of a and c, with a mean of 3.99. Well below the gap and above the vibrations, the mean gives a refractive index of 1.998, and the birefringence is 0.013.", "Born charges in e, as means over directions: Ca +2.45, Al +3.91, Nb +6.25, O1 −2.50 (principal values −3.81, −1.85 and −1.84), O2 −2.52 (principal values −3.89, −1.85 and −1.81), O3 −2.51 (principal values −3.84, −1.92 and −1.77).", "Static permittivity, with the ions free and the cell held: 25.1 along b, and from 23.2 to 25.3 in the plane of a and c, with a mean of 24.5. Of the 20.5 that the ions add to the mean, 2.44 comes from the vibration at 299 cm⁻¹ (kinetic energy 47% O and 39% Nb), 2.36 from that at 175 cm⁻¹ (48% O and 40% Ca) and 2.17 from that at 311 cm⁻¹ (43% O, 37% Nb and 10% Al). The lowest vibration that adds 0.1 or more is at 127 cm⁻¹ (49% Ca and 44% Nb), and adds 0.20. The polar vibrations' mean frequency, weighted by what each adds and taken over inverse squares, is 239 cm⁻¹.", "Optical vibrations at Γ, without the longitudinal shift, run from 124 to 847 cm⁻¹, and number 57. The lowest one's kinetic energy is 46% Nb, 38% Ca and 14% O, and the highest one's 100% O. With the field that a long polar wave brings, the polar vibrations reach 808 cm⁻¹ at most, so the highest frequency is still the 847 of one that isn't polar."]}, "run_times": {"this_calculation": ["Our DFT code, HSE06 DFPT Γ-point phonons with their ground state (20 atoms, 18 k-points): 64 min on 16 vCPUs (AMD EPYC).", "Our DFT code, r²SCAN DFPT Γ-point phonons with their ground state, 2 runs (20 atoms): 2.4 min (18 k-points) and 5.3 min (36 k-points) on 16 vCPUs (Intel Xeon).", "Our DFT code, HSE06 single point (20 atoms, 12 k-points): 57 s on 16 vCPUs (Intel Xeon).", "Our DFT code, HSE06 DFPT permittivity and Born charges with their ground state (20 atoms, 12 k-points): 3.5 min on 16 vCPUs (AMD EPYC).", "Our DFT code, r²SCAN DFPT permittivity and Born charges with their ground state, 2 runs (20 atoms): 44 s (12 k-points) and 61 s (36 k-points, 144-point k-mesh for the field's response in a reduced basis) on 16 vCPUs.", "Together these used 21 vCPU-hours."]}}